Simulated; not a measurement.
{"material": "amorphous SiO₂/largely crystalline HfO₂ with an oxide layer of 50% Bi and 50% Zr", "family": "dipole layers between amorphous silica and largely crystalline hafnia", "design": {"dopant": "Bi", "codopant": "Zr", "share": 50}, "added_cations_1e14_per_cm2": {"Bi": 3.63, "Zr": 3.63}, "method": "Learned potentials made this structure. NEP89 quenched the two films, and PET-MAD relaxed them, and then, with every mass set to 25 u, melted the middle of the stack at 5000 K, held it at 3200 K for 4.5 ps, cooled it to 1400 K in 9 ps and then to 100 K, and relaxed it. r²SCAN at 500 eV (PAW, Γ point, dipole correction) then relaxed it for up to 12 steps, towards 0.12 eV/Å. Atoms tagged 0 stayed where the potentials put them, and those tagged 2 moved as one body. The undoped stacks' and crystalline oxides' values were calculated beforehand in the DFT code, with the same PAW files. A threshold shift is the vacuum step of a blank, which is the same stack with a layer of HfO₂, less this stack's.", "check_against_measurements": "This method missed its check: for six elements, differences between mean shifts were 0.32 V off, where 0.25 was allowed and predicting no change gives 0.44. That supports a large change's direction, and not its size. The other quantities are unchecked. No measured shift was compared for Bi. No measured shift was compared for Zr.", "limits": "There is no silicon channel, gate metal or fixed charge, and the layer was put at the interface by hand. The potentials have no explicit long-range electrostatics. PET-MAD's energies favour large dipoles more than r²SCAN's do, so it probably exaggerates differences between layers. The slab's free faces can set its gap. The melt's height is fixed by an assumed volume for each oxide, which the added thickness mostly repeats.", "note": "This is one small glass. Its step scatters from glass to glass by 0.6 to 1.2 V, depending on the layer, so only the mean of many is a prediction. A state's shares are as the DFT code divides it among the atoms, and another division would give other shares.", "zero_of_the_shifts": "The blank only adds HfO₂ to HfO₂, which should shift nothing, yet its vacuum step lies 0.26 ± 0.05 V from that of the stack with no layer, for an unknown cause. So the zero of these shifts is unsure by about that much, and those from the blank were mostly more negative than the measured ones.", "threshold_shift_of_all_cells_V": {"mean": -0.333, "standard_error": 0.068, "cells": 127, "mean_from_the_stack_with_no_layer": -0.069}, "r2SCAN": {"vacuum_step_hafnia_less_silica_eV": -0.831, "slab_gap_eV": 3.728, "highest_filled_state_shares": {"O": 0.95, "Si": 0.0, "Hf": 0.04, "Zr": 0.0, "Bi": 0.0}, "lowest_empty_state_shares": {"O": 0.4, "Si": 0.01, "Hf": 0.12, "Zr": 0.06, "Bi": 0.41}, "threshold_shift_V": -1.065, "largest_force_left_eV_per_angstrom": 0.083, "dopants": {"Bi": {"effective_coordination_number": 3.39, "oxygen_bond_angstrom": 2.165, "share_of_its_oxygens_on_Si": 0.23, "share_of_its_oxygens_on_Hf": 0.62}, "Zr": {"effective_coordination_number": 5.18, "oxygen_bond_angstrom": 2.064, "share_of_its_oxygens_on_Si": 0.17, "share_of_its_oxygens_on_Hf": 0.67}}, "Si_O_Si_bridges": 45, "oxygens_on_one_Si": 6, "O_O_bonds": 0}, "structure_from_the_learned_potentials": {"cell_angstrom": [10.5, 10.5, 30.0], "elements": "O O O O Si Si O Si Si Si Si O O Si O O O O Si O O O Si O O O Si Si O Si Si Si Si O O O O Si O O O Si O Si O O O O Si O O O O O O Si Si O Si O O O O O Si O O O O Si O O Hf O O O O O O O O O O O O O O Hf O Hf O Hf O O Hf O O O O O Hf Hf O Hf O O O O O Hf O Hf Hf Hf O Hf O Hf O Hf O O O O O O Hf Hf Hf O Hf O O O Hf Hf Hf O O O O Hf Hf O O Zr O Bi O O Bi Zr O Zr O Bi O O O O O Zr O O O Bi", "tags": "1110011010111111010010010010010001010111011110111000001101001110101001011121111211222112221122121211212122222221122212121212111222121121211211121111111111111111111111", "positions_angstrom": [[1.476, 3.559, 10.991], [10.498, 8.351, 12.183], [7.158, 7.73, 13.714], [1.158, 9.436, 7.574], [10.282, 9.322, 8.38], [6.391, 6.484, 13.014], [6.6, 10.08, 12.111], [3.871, 9.848, 6.888], [2.197, 3.457, 12.416], [7.702, 5.45, 6.839], [4.428, 0.021, 9.619], [3.867, 6.779, 11.038], [0.952, 6.152, 11.078], [7.106, 8.655, 15.081], [5.189, 1.028, 13.552], [7.635, 1.893, 12.876], [6.388, 6.367, 6.64], [1.076, 3.126, 13.526], [8.786, 3.986, 9.233], [4.925, 8.612, 6.718], [10.224, 4.597, 9.434], [4.45, 1.598, 9.209], [5.206, 7.167, 7.401], [10.172, 0.346, 12.355], [5.641, 7.363, 8.966], [8.546, 9.056, 5.8], [3.477, 6.373, 12.565], [4.771, 2.083, 7.696], [7.656, 3.997, 6.105], [1.128, 4.87, 10.119], [1.164, 9.407, 5.962], [3.706, 4.853, 8.296], [9.131, 0.048, 6.203], [4.852, 4.96, 9.49], [3.899, 6.18, 7.361], [8.059, 3.621, 10.678], [9.299, 10.493, 7.833], [7.252, 2.35, 11.308], [7.692, 1.153, 10.318], [4.801, 6.553, 13.48], [9.624, 7.906, 7.919], [9.984, 9.605, 11.322], [2.2, 7.218, 13.092], [6.748, 0.563, 13.389], [5.943, 9.876, 9.589], [0.422, 7.996, 5.554], [4.034, 0.147, 11.192], [6.388, 6.497, 11.357], [5.24, 6.392, 10.211], [3.931, 3.467, 7.464], [6.352, 2.299, 7.564], [4.395, 0.877, 6.653], [0.125, 0.099, 5.496], [2.744, 9.601, 5.703], [8.29, 8.339, 16.117], [4.516, 1.424, 12.111], [9.46, 7.758, 6.284], [8.491, 9.216, 10.693], [7.792, 2.586, 6.91], [8.871, 6.288, 6.064], [7.055, 5.097, 13.461], [5.638, 8.514, 15.732], [0.414, 7.334, 18.461], [8.246, 1.367, 5.921], [7.181, 10.137, 10.606], [8.867, 2.793, 8.122], [3.192, 2.224, 12.438], [2.251, 5.004, 8.995], [7.91, 5.144, 8.445], [0.692, 6.954, 12.474], [3.472, 9.816, 8.476], [0.275, 9.622, 9.899], [9.581, 3.579, 16.966], [3.003, 7.706, 18.919], [1.454, 9.447, 24.501], [8.184, 7.677, 18.914], [0.402, 9.283, 20.232], [8.491, 4.479, 18.703], [5.909, 3.944, 18.664], [6.697, 5.948, 24.503], [3.172, 9.491, 20.806], [2.081, 2.544, 16.994], [1.769, 7.696, 22.684], [9.512, 9.452, 24.451], [9.508, 5.956, 24.458], [5.891, 0.592, 18.837], [0.367, 2.479, 20.625], [5.549, 0.699, 24.072], [4.299, 4.206, 22.491], [8.141, 5.952, 22.982], [5.62, 5.974, 20.326], [4.403, 7.806, 20.429], [4.299, 0.699, 22.486], [7.024, 4.201, 22.688], [6.994, 5.96, 18.876], [7.023, 0.7, 22.687], [3.141, 5.992, 20.816], [4.255, 5.959, 24.449], [8.386, 5.918, 20.841], [2.816, 6.12, 16.98], [5.553, 4.2, 24.075], [4.455, 0.649, 20.359], [7.023, 7.7, 22.69], [4.555, 4.156, 20.352], [1.772, 0.699, 22.684], [9.551, 0.7, 22.497], [9.511, 2.45, 24.452], [6.698, 9.45, 24.504], [1.769, 4.203, 22.678], [2.887, 9.448, 22.968], [4.256, 9.451, 24.441], [9.864, 0.621, 20.357], [1.661, 9.466, 18.541], [0.306, 0.698, 24.079], [9.55, 4.203, 22.498], [5.548, 7.7, 24.076], [3.098, 4.21, 18.964], [0.307, 4.199, 24.079], [4.792, 2.058, 16.266], [0.304, 7.697, 24.082], [9.867, 2.162, 15.497], [1.453, 5.945, 24.502], [8.446, 9.379, 20.88], [1.454, 2.452, 24.495], [8.416, 4.796, 15.87], [3.129, 2.39, 20.809], [7.086, 2.24, 19.148], [2.889, 5.95, 22.97], [8.139, 9.45, 22.98], [4.256, 2.451, 24.44], [9.716, 4.234, 20.369], [6.697, 2.45, 24.499], [5.723, 9.448, 20.789], [0.58, 9.443, 16.881], [8.141, 2.45, 22.978], [9.706, 7.582, 20.314], [2.888, 2.452, 22.966], [5.612, 2.403, 20.616], [8.353, 2.527, 20.748], [9.551, 7.697, 22.498], [0.454, 5.901, 20.529], [1.933, 5.921, 19.077], [7.098, 9.459, 19.327], [4.298, 7.699, 22.488], [0.485, 4.077, 18.603], [1.834, 2.457, 19.155], [7.672, 2.571, 17.179], [6.137, 3.813, 16.352], [7.349, 10.245, 14.616], [0.432, 4.754, 15.953], [9.067, 4.484, 13.875], [3.29, 0.906, 16.472], [5.902, 6.06, 17.18], [4.416, 7.628, 17.061], [10.271, 6.208, 13.548], [2.419, 4.34, 15.812], [0.65, 0.803, 18.773], [3.132, 0.748, 18.698], [5.627, 2.416, 11.396], [2.084, 0.702, 14.83], [8.401, 0.568, 18.987], [0.415, 1.281, 14.108], [5.586, 8.093, 18.684], [3.031, 4.807, 12.735], [3.299, 9.368, 16.975], [10.285, 7.624, 16.336]]}, "structure_after_r2SCAN": {"cell_angstrom": [10.5, 10.5, 30.0], "elements": "O O O O Si Si O Si Si Si Si O O Si O O O O Si O O O Si O O O Si Si O Si Si Si Si O O O O Si O O O Si O Si O O O O Si O O O O O O Si Si O Si O O O O O Si O O O O Si O O Hf O O O O O O O O O O O O O O Hf O Hf O Hf O O Hf O O O O O Hf Hf O Hf O O O O O Hf O Hf Hf Hf O Hf O Hf O Hf O O O O O O Hf Hf Hf O Hf O O O Hf Hf Hf O O O O Hf Hf O O Zr O Bi O O Bi Zr O Zr O Bi O O O O O Zr O O O Bi", "tags": "1110011010111111010010010010010001010111011110111000001101001110101001011121111211222112221122121211212122222221122212121212111222121121211211121111111111111111111111", "positions_angstrom": [[1.504, 3.451, 10.918], [10.456, 8.221, 12.142], [7.157, 7.58, 13.683], [1.158, 9.436, 7.574], [10.282, 9.322, 8.38], [6.395, 6.341, 12.972], [6.618, 9.977, 12.057], [3.871, 9.848, 6.888], [2.183, 3.352, 12.367], [7.702, 5.45, 6.839], [4.442, 0.016, 9.599], [3.858, 6.724, 11.03], [0.963, 6.033, 11.116], [7.045, 8.482, 15.059], [5.21, 0.935, 13.524], [7.652, 1.767, 12.863], [6.388, 6.367, 6.64], [1.048, 2.948, 13.44], [8.786, 3.986, 9.233], [4.925, 8.612, 6.718], [10.228, 4.58, 9.424], [4.45, 1.598, 9.209], [5.206, 7.167, 7.401], [10.075, 0.213, 12.3], [5.641, 7.363, 8.966], [8.546, 9.056, 5.8], [3.462, 6.28, 12.548], [4.771, 2.083, 7.696], [7.656, 3.997, 6.105], [1.138, 4.798, 10.11], [1.164, 9.407, 5.962], [3.706, 4.853, 8.296], [9.131, 0.048, 6.203], [4.867, 4.944, 9.466], [3.899, 6.18, 7.361], [8.082, 3.558, 10.671], [9.299, 10.493, 7.833], [7.286, 2.273, 11.303], [7.729, 1.08, 10.31], [4.805, 6.386, 13.447], [9.624, 7.906, 7.919], [9.943, 9.468, 11.279], [2.202, 7.151, 13.084], [6.755, 0.43, 13.357], [5.952, 9.877, 9.524], [0.422, 7.996, 5.554], [4.055, 0.105, 11.172], [6.393, 6.44, 11.322], [5.236, 6.371, 10.198], [3.931, 3.467, 7.464], [6.352, 2.299, 7.564], [4.395, 0.877, 6.653], [0.125, 0.099, 5.496], [2.744, 9.601, 5.703], [8.228, 8.21, 16.108], [4.549, 1.371, 12.097], [9.46, 7.758, 6.284], [8.472, 9.103, 10.597], [7.792, 2.586, 6.91], [8.871, 6.288, 6.064], [7.079, 4.946, 13.341], [5.59, 8.248, 15.701], [0.234, 6.92, 18.35], [8.246, 1.367, 5.921], [7.191, 10.066, 10.551], [8.867, 2.793, 8.122], [3.232, 2.171, 12.434], [2.251, 5.004, 8.995], [7.91, 5.144, 8.445], [0.689, 6.855, 12.492], [3.472, 9.816, 8.476], [0.284, 9.569, 9.897], [9.452, 3.298, 16.855], [2.847, 7.306, 18.769], [1.232, 9.037, 24.343], [8.021, 7.284, 18.765], [0.194, 8.885, 20.105], [8.381, 4.23, 18.516], [5.789, 3.584, 18.545], [6.475, 5.539, 24.346], [2.947, 9.093, 20.62], [1.845, 2.126, 16.884], [1.547, 7.286, 22.527], [9.29, 9.042, 24.294], [9.286, 5.546, 24.301], [5.682, 0.162, 18.66], [0.154, 2.102, 20.492], [5.327, 0.289, 23.915], [4.077, 3.796, 22.333], [7.919, 5.542, 22.824], [5.412, 5.569, 20.208], [4.222, 7.38, 20.285], [4.077, 0.289, 22.328], [6.802, 3.791, 22.53], [6.801, 5.584, 18.754], [6.801, 0.29, 22.53], [2.932, 5.584, 20.661], [4.033, 5.549, 24.292], [8.159, 5.519, 20.693], [2.687, 5.751, 16.841], [5.331, 3.79, 23.918], [4.268, 0.242, 20.215], [6.801, 7.291, 22.533], [4.371, 3.748, 20.196], [1.55, 0.289, 22.526], [9.329, 0.29, 22.34], [9.289, 2.04, 24.295], [6.476, 9.041, 24.346], [1.547, 3.793, 22.521], [2.665, 9.038, 22.81], [4.034, 9.042, 24.283], [9.645, 0.234, 20.21], [1.559, 9.106, 18.509], [0.084, 0.288, 23.921], [9.328, 3.793, 22.341], [5.326, 7.29, 23.919], [2.932, 3.812, 18.794], [0.085, 3.789, 23.922], [4.563, 1.861, 16.264], [0.082, 7.288, 23.925], [9.749, 1.914, 15.345], [1.231, 5.535, 24.344], [8.23, 8.984, 20.724], [1.232, 2.042, 24.338], [8.324, 4.536, 15.748], [2.931, 1.993, 20.663], [6.874, 1.8, 18.964], [2.667, 5.54, 22.813], [7.917, 9.041, 22.822], [4.034, 2.041, 24.282], [9.512, 3.859, 20.225], [6.475, 2.04, 24.342], [5.512, 9.038, 20.617], [0.58, 9.064, 16.796], [7.919, 2.04, 22.821], [9.52, 7.184, 20.173], [2.666, 2.042, 22.808], [5.414, 1.984, 20.443], [8.139, 2.133, 20.548], [9.329, 7.287, 22.34], [0.258, 5.502, 20.408], [1.748, 5.524, 18.942], [6.917, 9.043, 19.159], [4.076, 7.289, 22.33], [0.329, 3.704, 18.486], [1.627, 2.067, 19.037], [7.564, 2.254, 17.061], [6.052, 3.512, 16.171], [7.264, 10.075, 14.594], [0.342, 4.435, 15.848], [9.091, 4.325, 13.801], [3.17, 0.548, 16.382], [5.757, 5.635, 16.988], [4.278, 7.269, 16.909], [10.273, 6.102, 13.565], [2.323, 3.928, 15.753], [0.471, 0.401, 18.689], [2.944, 0.365, 18.573], [5.662, 2.359, 11.386], [2.029, 0.42, 14.696], [8.206, 0.149, 18.814], [0.368, 1.081, 14.01], [5.451, 7.605, 18.56], [2.966, 4.727, 12.71], [3.25, 9.014, 16.866], [10.15, 7.311, 16.261]]}, "run_times": ["melt and quench of 2 cells with the learned potential PET-MAD, 64 runs (166 atoms): 2,964 to 5,564 s each on 4 vCPUs (AMD EPYC).", "r²SCAN relaxation, 128 runs (166 atoms): 110 to 725 s each on 16 vCPUs (AMD EPYC, Intel Xeon).", "HSE06 single point, 4 runs (166 atoms): 494 to 808 s each on 16 vCPUs (AMD EPYC, Intel Xeon)."]}